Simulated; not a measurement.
{"step": "Ti(CH3CH(CH3)O)(NH2)* → Ti(NH2)* + CH3CH(CH3)O*", "face": "TiN(100)", "about": "Part of a network of reactions for the thermal atomic layer deposition of TiN on itself. The slab was cut from the crystal at rev-vdW-DF2's lattice (a = 4.230 Å), and is 6.4 Å thick, with its lowest 50% of atoms held and N and Ti outermost. In rev-vdW-DF2 it had the lowest surface energy of 6 endings with the film's own formula, of 6 low-index faces that aren't polar, each in its smallest cell. In rev-vdW-DF2's tests of this slab with Cl, CO and an adatom, a finer k-mesh than the energies' moved an energy of adsorption by up to 0.03 eV (1.4%), a wider cell (where the site was the same) by 0.010 eV (0.5%), and more held layers by 0.12 eV (6.2%), where the percentages are of those energies' mean size. Its low work function can bring the program's warning of density in the vacuum, but 7.5 Å more vacuum moved the energies of NH₃, NH₂ and Br by under 0.001 eV (0.1% of their binding). Vibrations are taken on a rigid slab, so by the reduced mass the stretch of a bond to one of its N, other than H's, can be a quarter or more too low.", "method": "Plane-wave PAW DFT in our DFT code. rev-vdW-DF2 made the structures and vibrations, from starts that learned potentials proposed, and r²SCAN+rVV10, optB88-vdW and RPBE are single points on those structures. optB88-vdW is close kin to rev-vdW-DF2, so their agreement shows little, and RPBE has no dispersion, so it binds large fragments too weakly. A star marks what is adsorbed. Each fragment is alone in its cell on a clean face, where a film that grows is crowded and rough. Energies are electronic, with no zero-point energy unless they say so. The slab is Ti48N48, with its lowest 48 atoms held, in a cell of 1.07 nm² by 25 Å, with a dipole correction. Its k-mesh is 2×2 shifted for structures and 3×3 for energies, which are extrapolated from a Gaussian smearing of 0.2 eV. Each energy had a search for lower electronic states. rev-vdW-DF2's also tested for a magnet, and the other methods have spin only where it found one. Wavenumbers are with the slab held still, so by the reduced mass the stretch of a bond to one of its atoms is too low, by up to about half where that atom is much the lighter. Reactants and products are each at their lowest found, and apart, from runs that aren't among those timed here. Atoms count as bonded within 1.22 times the sum of their covalent radii plus 0.1 Å, and hollows of different stacking aren't told apart.", "search": "The learned potential PET-MAD began 18 scans and 40 guesses with the bonds half made, and refined the lowest, which it also tried at 24 other places. Another learned potential climbed from 32 copies of the lowest tops. DFT tried 2 of the lowest paths, and a lower one may exist. Moves between sites and conformers are taken to be faster than the step. One calculator jumped between all these structures, which is the likely cause of any warning on its trajectory's energy.", "known_errors": ["Against 15 barriers of small molecules on Ru, Rh, Ir and NiAl, derived from measurements (three are those of functionals that match molecular beams, one of them RPBE), the mean absolute error was 0.41 eV (46% of the mean size) in rev-vdW-DF2, 0.50 (55%) in r²SCAN+rVV10, 0.35 (39%) in optB88-vdW and 0.16 (18%) in RPBE. On average rev-vdW-DF2 put the 7 from the gas 0.56 eV (77%) too low, the 5 splittings on the surface 0.29 eV (31%) too low and the 3 recombinations 0.28 eV (22%) too high. In rev-vdW-DF2, 29 differences between them of over 0.2 eV (0.87 on average) were 58% off, and 86% had the right sign. So rev-vdW-DF2 missed our pass mark (0.2 eV and 25%, with differences under 50% off and 85% right in sign). RPBE met it. Trends between faces are barely tested. No measured case had a halogen, a precursor or a large ligand, or was on Mo or a silicide.", "In all 26 whole reactions that were checked against tabulated enthalpies (of metal halides, carbonyls and RuO₄), all four methods put the way from the gaseous precursor to the film too far uphill, by a mean 1.6 to 1.9 eV a molecule (47% to 57% of the mean size). Their spread doesn't show this error, and how it's shared among the steps is unknown.", "A random 162 steps were searched again on PET-MAD alone, about three times as hard and from another seed. In rev-vdW-DF2 its top was over 0.1 eV lower (about 14% of a typical barrier) in 24, and that much higher in 11. Only 10 of the lower ones were converged saddles that lead to the products, and those were at most 0.5 eV lower.", "As a test of the program alone, VASP made r²SCAN+rVV10 single points on the same structures for 1099 steps of smaller fragments without spin. Its barriers differed from our DFT code's by a mean 0.004 eV (0.6% of their mean size), and by at most 0.03."], "outcome": "The top is a saddle that was converged on DFT's forces, with a negative curvature along its mode. DFT relaxations from its two sides gave the structures before and after it. Those could stop at 0.05 eV/Å, so either may be a shelf and no true minimum.", "top_above_the_reactants_eV": {"rev-vdW-DF2": 2.21, "r²SCAN+rVV10": 2.19, "optB88-vdW": 2.2, "RPBE": 2.27, "range": "0.08 eV, 4% of their mean size (0.02 eV without RPBE)"}, "reaction_energy_eV": {"rev-vdW-DF2": 1.82, "r²SCAN+rVV10": 1.72, "optB88-vdW": 1.79, "RPBE": 1.62, "range": "0.20 eV, 12% of their mean size (0.10 eV without RPBE)", "signs": "agree"}, "rates": {"about": "By transition-state theory, at kT/h over the highest in free energy of the top and the two sides, with no tunnelling, diffusion or count of equivalent paths. Where two fragments meet, a constant is per site, and is to be multiplied by both coverages. The adsorbate's atoms vibrate harmonically on a rigid slab, with imaginary modes and those under 50 cm⁻¹ raised to that, which understates the entropy of what is loosely bound.", "°C": [200, 300, 400], "forward": {"rev-vdW-DF2_zero_point_change_to_the_top_eV": -0.02, "rev-vdW-DF2_prefactor_over_the_top_at_300_°C_per_s": "1.7e+12", "log10_rate_constant_per_s": {"rev-vdW-DF2": [-11.1, -7.0, -4.2], "r²SCAN+rVV10": [-10.9, -6.9, -4.0], "optB88-vdW": [-11.0, -6.9, -4.1], "RPBE": [-11.8, -7.6, -4.6], "range": [0.9, 0.7, 0.6], "range_without_RPBE": [0.2, 0.1, 0.2]}}, "backward": {"rev-vdW-DF2_zero_point_change_to_the_top_eV": 0.01, "rev-vdW-DF2_prefactor_over_the_top_at_300_°C_per_s": "6.6e+11", "log10_rate_constant_per_s": {"rev-vdW-DF2": [7.6, 8.3, 8.8], "r²SCAN+rVV10": [6.7, 7.6, 8.2], "optB88-vdW": [7.4, 8.2, 8.7], "RPBE": [4.8, 6.0, 6.9], "range": [2.8, 2.3, 1.9], "range_without_RPBE": [0.9, 0.7, 0.6]}}}, "in_rev-vdW-DF2": {"apart": {"Ti(CH3CH(CH3)O)(NH2)*": "Ti to 1 N and 4 Ti; O to 1 Ti; N to 1 Ti", "Ti(NH2)*": "Ti to 1 N and 4 Ti; N to 1 Ti", "CH3CH(CH3)O*": "O to 1 Ti"}, "along_the_path": {"before": {"eV_against_the_top_on_the_structures_mesh": -1.6, "parting_Ti1–O12_Å": 1.89, "bonded": "Ti to 1 N and 4 Ti; O to 1 Ti; N to 1 Ti"}, "top": {"eV_against_the_top_on_the_structures_mesh": 0.0, "parting_Ti1–O12_Å": 3.79, "bonded": "Ti to 2 N and 2 Ti; O to 1 Ti; N to 1 Ti"}, "after": {"eV_against_the_top_on_the_structures_mesh": -0.52, "parting_Ti1–O12_Å": 4.54, "bonded": "Ti to 1 N and 4 Ti; O to 1 Ti; N to 1 Ti"}}, "at_the_top": {"bonds_to_the_slab_Å": {"Ti1–N(s)": [1.94, 2.31], "Ti1–Ti(s)": [2.47, 2.54], "O12–Ti(s)": [1.88], "N13–Ti(s)": [2.32]}, "own_bonds_Å": {"C2–C6": 1.53, "C6–C8": 1.53, "C6–O12": 1.41, "Ti1–N13": 1.98}, "bader_charge_e": -0.03, "bader_charges_e": {"Ti1": 1.18, "C2": 0.01, "C6": 0.58, "C8": 0.02, "O12": -1.12, "N13": -1.31}, "work_function_eV": {"clean": 3.17, "with_it": 3.09}, "d_band_centre_of_the_bonded_atoms_when_clean_eV": 0.79, "moment_of_the_cell_μB": 1.09, "largest_move_of_a_slab_atom_Å": 0.32, "wavenumbers_cm-1": "31 59 76 85 137 145 158 190 230 247 279 284 328 395 425 481 507 564 581 715 815 883 894 963 1094 1119 1136 1308 1319 1321 1337 1418 1430 1434 1451 1458 2837 2887 2916 2972 2981 2998 3011 3263 3429", "structure_Å": "Ti1 0.00 0.00 1.68; C2 5.52 -1.86 3.08; H3 5.59 -2.65 2.31; H4 6.21 -1.05 2.84; H5 5.84 -2.32 4.03; C6 4.08 -1.34 3.18; H7 4.04 -0.66 4.06; C8 3.08 -2.48 3.42; H9 3.13 -3.20 2.58; H10 3.30 -3.01 4.35; H11 2.06 -2.08 3.48; O12 3.73 -0.59 2.05; N13 1.44 1.23 2.25; H14 1.30 2.16 2.65; H15 2.40 0.89 2.44; Ti(s) 1.27 1.20 -0.06; Ti(s) -0.62 -1.63 -0.17; N(s) -0.92 0.62 0.09; N(s) 1.41 -0.96 0.13; Ti(s) 3.67 -0.61 0.17"}}, "doubts": ["Some of these results are doubtful; see the notes after them."], "notes_on_the_results": {"doubts": ["On a rigid slab the saddle has no imaginary mode, so its lowest one is left out of the rates."]}, "run_times": ["a search for a fragment's poses with the learned potential PET-MAD (111 atoms): 1,111 s on 16 vCPUs (AMD EPYC).", "a search for a step's saddles with the learned potential PET-MAD (111 atoms): 1,655 s on 16 vCPUs (AMD EPYC).", "rev-vdW-DF2 search for a saddle and its ends in our DFT code, with the learned potential PET-MAD choosing the steps (111 atoms): 1,614 s on 16 vCPUs (AMD EPYC).", "rev-vdW-DF2 relaxation of a slab in our DFT code (96 atoms): 72 s on 16 vCPUs (Intel Xeon).", "rev-vdW-DF2 single point on a slab in our DFT code, with a search for lower electronic states, 2 runs (96 atoms): 53 to 339 s each on 16 vCPUs (AMD EPYC, Intel Xeon).", "r²SCAN+rVV10 single point on a slab in our DFT code, with a search for lower electronic states (96 atoms): 141 s on 16 vCPUs (AMD EPYC).", "optB88-vdW single point on a slab in our DFT code, with a search for lower electronic states (96 atoms): 53 s on 16 vCPUs (AMD EPYC).", "RPBE single point on a slab in our DFT code, with a search for lower electronic states (96 atoms): 125 s on 16 vCPUs (Intel Xeon).", "searches for saddles and their ends with a learned potential, and not DFT (111 atoms): 32 s on one shared H100.", "rev-vdW-DF2 single point on a slab in our DFT code, with a search for lower electronic states (111 atoms): 751 s on 32 vCPUs (Intel Xeon).", "r²SCAN+rVV10 single point on a slab in our DFT code, with a search for lower electronic states (111 atoms): 1,015 s on 32 vCPUs (Intel Xeon).", "optB88-vdW single point on a slab in our DFT code, with a search for lower electronic states (111 atoms): 656 s on 32 vCPUs (Intel Xeon).", "RPBE single point on a slab in our DFT code, with a search for lower electronic states (111 atoms): 307 s on 32 vCPUs (Intel Xeon).", "rev-vdW-DF2 force constants of an adsorbate by finite differences in our DFT code, 3 runs (111 atoms): 736 to 995 s each on 16 vCPUs (AMD EPYC)."]}